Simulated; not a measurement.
{"formula": "Zn4MnSe4S", "space_group": "Imm2", "property": "Bader charges", "method": {"name": "r²SCAN, with Bader's analysis of the density", "program": "our DFT code", "known_error": "In our tests on over 100 crystals, our DFT code's and VASP's mean charges of an element differed by 0.01 e in the median, and by about 0.3 e at most, in perchlorates, where our DFT code's match a calculation with all the electrons."}, "notes": ["Sites are numbered by element in the order of the structure's list, and are given only where an element's atoms differ by 0.05 e or more.", "A Bader charge is not an oxidation state: in a salt it's usually smaller, and in an alloy it also counts how the atoms share the space.", "Our own script averages the atoms' charges, and gives any maximum of the density on a bond between two like atoms of a non-metal or metalloid to those atoms.", "The remaining notes are on the crystal's structure and ground state.", "r²SCAN can choose the wrong magnetic order, or give one to a crystal that really has none."], "caution": "The crystal's structure or ground state is in some doubt; see the notes after the results.", "values": {"mean_charges_e": {"Zn": 0.85, "Mn": 1.18, "Se": -0.87, "S": -1.1}, "charges_of_unlike_sites_e": {"Se1": -0.91, "Se2": -0.83}, "mean_basin_volumes_Å3": {"Zn": 14.4, "Mn": 14.7, "Se": 31.1, "S": 28.2}}, "structure": {"cell": {"a": 3.992, "b": 19.918, "c": 5.66}, "sites": [["Zn", "4d", 0, 0.2011, 0], ["Zn", "4d", 0, 0.4024, 0.0028], ["Mn", "2a", 0, 0, 0.0317], ["Se", "4d", 0, 0.1, 0.7536], ["Se", "4d", 0, 0.3017, 0.7516], ["S", "2b", 0, 0.5, 0.7696]], "relaxed_in": "r²SCAN", "starting_structure": "a calculated one, made by putting other elements into a structure from the Materials Project or the Crystallography Open Database and relaxing it with the learned potential PET-OMat"}, "ground_state": {"method": "r²SCAN", "program": "our DFT code", "energy_above_hull_meV_per_atom": 13, "magnetic_order": "antiferromagnetic"}, "notes_on_the_results": {"notes": ["The remaining notes are on the crystal's structure and ground state.", "Without a U, the gap in r²SCAN of a compound with moments on an open d shell can be several times too narrow."]}, "run_times": {"this_property": ["Our DFT code, r²SCAN single point with Bader charges (20 atoms, 100 k-points, spin-polarised): 51 s on 16 vCPUs (AMD EPYC)."]}}